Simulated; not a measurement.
{"formula": "Ni3PtSi4", "space_group": "P2_1/m", "property": "electron–phonon coupling and superconductivity", "method": {"name": "Harmonic phonons and their coupling to the electrons by linear response in r²SCAN, without spin–orbit coupling, and then the isotropic Eliashberg equations, with an assumed μ* of 0.13, the conventional value (arXiv:cond-mat/9604124), which we take at the phonons' root mean square energy", "program": "dft", "known_error": "In our tests on 39 superconductors it gave 0.3 to 5.5 times the measured transition temperature, and typically 1.3 times, on 20 its λ was typically 1.5 times the value inferred from experiment, and a few metals that hardly superconduct, or don't, got transitions of up to 12 K."}, "notes": ["The mesh of phonons stands for a supercell 11 Å wide. The electrons' smearing of 0.4 eV, with which the phonons were calculated, can hide a weak charge-density wave. For the sums over the Fermi surface, the phonons and their coupling were interpolated onto a much denser mesh.", "Spin–orbit coupling is left out, which may matter with Pt.", "A transition temperature of zero means that none was found down to 0.1 K."], "caution": "Some of these results are doubtful; see the notes after them.", "values": {"electron_phonon_coupling_lambda": 0.29, "lambda_by_the_element_that_moves": {"Ni": 0.12, "Pt": 0.07, "Si": 0.09}, "three_lowest_branches_share_of_lambda_percent": 16, "most_strongly_coupled_share_of_the_zone_that_gives_half_of_lambda_percent": 44, "superconducting_temperature_K": 0.0, "superconducting_temperature_at_other_mu_star_K": {"0.10": 0, "0.16": 0}, "superconducting_temperature_anisotropic_K": 0.0, "sommerfeld_coefficient_with_phonon_enhancement_mJ_per_K2_per_mol_of_formula_units": 6.6, "states_of_both_spins_at_fermi_level_per_eV_per_atom": 0.27, "plasma_energy_eV": 4.6, "root_mean_square_fermi_speed_1e6_m_per_s": 0.62, "coupling_weighted_logarithmic_mean_phonon_energy_meV": 20, "coupling_weighted_root_mean_square_phonon_energy_meV": 26, "lambda_times_mean_square_phonon_energy_meV2": 200, "phonon_energy_below_which_half_of_lambda_lies_meV": 19, "highest_phonon_energy_meV": 54}, "structure": {"cell": {"a": 5.217, "b": 3.423, "c": 11.401, "beta": 90.28}, "sites": [["Ni", "2e", 0.0028, 0.25, 0.3506], ["Ni", "2e", 0.5063, 0.25, 0.9011], ["Ni", "2e", 0.5065, 0.25, 0.4096], ["Pt", "2e", 0.0048, 0.25, 0.8423], ["Si", "2e", 0.1781, 0.25, 0.5401], ["Si", "2e", 0.2009, 0.25, 0.0415], ["Si", "2e", 0.6632, 0.25, 0.219], ["Si", "2e", 0.676, 0.25, 0.6957]], "relaxed_in": "r²SCAN", "starting_structure": "an ordered model of a disordered alloy, made by putting other elements into a structure from the Materials Project or the Crystallography Open Database and relaxing it with the learned potential PET-OMat"}, "ground_state": {"method": "r²SCAN", "program": "dft", "energy_above_hull_meV_per_atom": 6, "magnetic_order": "none"}, "notes_on_the_results": {"notes": ["With an eighth of the points on the mesh for the Fermi surface, λ comes out within 1%. The full mesh's density of states is within 3% of the converged one. The phonons' own mesh wasn't refined. At q = (0, 0, 0.5), q = (0, 0.5, 0.5), q = (0.5, 0, −0.5) and q = (0.5, 0.5, −0.5) in the reciprocal axes of the cell that is given, where a distortion would double the primitive cell, the phonons are merely interpolated, so an instability there could be missed."]}, "run_times": {"this_property": ["r²SCAN single point, 2 runs (16 atoms): 6 s (48 k-points) and 30 s (420 k-points) on 4 vCPUs.", "r²SCAN relaxation (16 atoms, 192 k-points, 4 steps): 38 s on 16 vCPUs (Intel Xeon).", "r²SCAN DFPT electron–phonon coupling with its ground state, Boltzmann resistivity and Eliashberg equations (16 atoms, 216 k-points, 8-point q-mesh, 4,096-point fine k- and q-mesh): 2.1 h on 60 vCPUs (Intel Xeon).", "Together these used 125 vCPU-hours."]}}